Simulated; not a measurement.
{"formula": "Sr3PdAu3", "space_group": "C2/m", "property": "Mössbauer parameters", "of": {"nucleus": "197Au"}, "method": {"name": "r²SCAN", "program": "dft", "known_error": "Those of linear gold(I) were 11 to 38% too small, and those of square-planar gold(III) up to 1.9 mm/s off, most of all where the measured one is near zero."}, "notes": ["Spin–orbit coupling is left out, which can move the gradients at and beside Au. In our tests it moved some heavy elements' by next to nothing, and Bi's in Bi₂Se₃ by over half.", "The line was fitted to shifts from −1.47 to +2.45 mm/s, so one outside that range may be further off."], "caution": "Some of these results are doubtful; see the notes after them.", "structure": {"cell": {"a": 11.466, "b": 4.394, "c": 16.303, "beta": 110.31}, "sites": [["Sr", "4i", 0.0707, 0, 0.403], ["Sr", "4i", 0.1003, 0, 0.9223], ["Sr", "4i", 0.2565, 0, 0.2331], ["Pd", "4i", 0.2502, 0, 0.6315], ["Au", "4i", 0.38, 0, 0.4427], ["Au", "4i", 0.3846, 0, 0.9237], ["Au", "4i", 0.4638, 0, 0.7717]], "relaxed_in": "r²SCAN", "starting_structure": "a calculated one from the Alexandria database"}, "values": {"sites": {"Au1": {"isomer_shift_mm_per_s": null, "quadrupole_splitting_mm_per_s": 3.08, "Vzz_1e21_V_per_m2": 28.7, "asymmetry": 0.28, "Vzz_axis": "at 87° to its shortest bond (to Pd)"}, "Au2": {"isomer_shift_mm_per_s": null, "quadrupole_splitting_mm_per_s": 1.02, "Vzz_1e21_V_per_m2": 9.04, "asymmetry": 0.64, "Vzz_axis": "along b"}, "Au3": {"isomer_shift_mm_per_s": null, "quadrupole_splitting_mm_per_s": -2.33, "Vzz_1e21_V_per_m2": -20.4, "asymmetry": 0.7, "Vzz_axis": "towards a neighbouring Pd"}}}, "ground_state": {"method": "r²SCAN", "program": "dft", "energy_above_hull_meV_per_atom": 14, "magnetic_order": "none"}, "notes_on_the_results": {"notes": ["The parameters are for atoms at rest. Velocities are for the γ ray of 77.3 keV. The splitting has the sign of eQVzz, for the ground level's tabulated quadrupole moment Q of +547 mb (Stone, IAEA, INDC(NDS)-0833, 2021). A site's number counts its element's sites in the structure's order.", "At Au1 the isomer shift comes out as +5.56 mm/s.", "At Au2 the isomer shift comes out as +6.59 mm/s.", "At Au2, a coarser mesh of k-points changes the quadrupole splitting by 0.05 mm/s.", "At Au3 the isomer shift comes out as +6.30 mm/s.", "By Löwdin's projections in the DFT code, Au1's d orbitals hold 9.71 electrons, and dxy + dx²−y² − (dxz + dyz)/2 − dz² is −0.01, with z along the axis of Vzz; Au2's d orbitals hold 9.72 electrons, and dxy + dx²−y² − (dxz + dyz)/2 − dz² is 0.00, with z along the axis of Vzz; Au3's d orbitals hold 9.72 electrons, and dxy + dx²−y² − (dxz + dyz)/2 − dz² is +0.02, with z along the axis of Vzz. These counts move charge from anions to cations, so they compare only between sites with like neighbours, and to about 0.03 electron. A positive imbalance makes Vzz more positive, but uneven p orbitals, which aren't counted, often outweigh it.", "The isomer shift is against a source in Pt, from the density at the nucleus by a straight line that is fitted to the measured shifts of 12 sites. It misses those by nearly a fifth of their range, so the shift isn't given as a value."]}, "run_times": {"this_property": ["r²SCAN single point with electric field gradients (14 atoms, 540 k-points): 51 s on 16 vCPUs (Intel Xeon).", "r²SCAN single point with electric field gradients on a coarser k-mesh as a check (14 atoms, 225 k-points): 61 s on 4 vCPUs (Intel Xeon).", "r²SCAN single point (14 atoms, 225 k-points): 25 s on 16 vCPUs (AMD EPYC).", "Together these used 24 vCPU-minutes."]}}